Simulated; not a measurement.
{"formula": "CuCoAlO4", "space_group": "P4_122", "property": "orbital make-up of the electronic states", "method": {"name": "r²SCAN+U (U = 3 eV on Cu and 2.3 eV on Co), with Löwdin's projections of the states", "program": "our DFT code", "known_error": "In our tests on eleven compounds of Cr to Ni, VASP's U, which acts on other orbitals than our DFT code's, gave the d states 1 to 9 points more of the valence edge, in one made the lowest empty state another band's, and moved the d states' centre up by up to 0.4 eV and the anion's p down by up to 0.6 in the five where those were compared, while another choice of orbitals often changes a share by 10 to 60% of itself."}, "notes": ["Our DFT code projects the states on free atoms' orbitals, made orthogonal by Löwdin's method, and our own script averages over energy, so counts and shares are approximate.", "A shell's centre is the mean energy of the middle 80% of its filled states, over all its element's atoms, and its marks are the means around their 10% and 90% points. Its count includes its share of the bonds, so a formally empty shell has one too.", "What a shell has below the lowest energy that is counted, as in the 2s bands of N, O and F, is left out, so its count can be short.", "Energies are from the valence-band top, and states are counted down to −12 eV. A shell may have gaps between its marks, so its centre is a mean and needn't be a level. Weight in a distant band can pull a mark far out, and the centre too.", "The U lowers the filled states of the shell that it acts on and raises the empty ones, so these figures depend on its size.", "The shares of the highest filled and the lowest empty state are means over any states that are degenerate with them. Those within 0.3 eV can differ, since a flatter band nearby can outweigh that state.", "The rest of the states lies in shells that aren't named, such as most elements' outer s, or in no orbital, as between the atoms. Most metals' empty p shells aren't projected on, so their neighbours' counts and shares take in part of that weight.", "The remaining notes are on the crystal's structure and ground state.", "In our tests on ten oxides and oxychlorides of divalent Cu, the gap in r²SCAN with a U missed measured ones by 0.4 eV on average, and was from 1.0 too narrow to 0.4 too wide.", "r²SCAN+U can choose the wrong magnetic order, or give one to a crystal that really has none.", "Where Cu is beyond divalent, the gap and the moments can be false: r²SCAN with a U gave both to LaCuO₃, whose films are paramagnetic metals (Wang et al., arXiv:2504.07369, 2025)."], "caution": "The crystal's structure or ground state is in some doubt; see the notes after the results.", "values": {"filled_shells": {"Cu 3d": {"electrons_per_atom": 9.0, "centre_eV": -4.92, "lower_mark_eV": -6.9, "upper_mark_eV": -2.6}, "Co 3d": {"electrons_per_atom": 7.2, "centre_eV": -2.62, "lower_mark_eV": -5.5, "upper_mark_eV": -0.4}, "Al 3p": {"electrons_per_atom": 0.6, "centre_eV": -4.72, "lower_mark_eV": -6.7, "upper_mark_eV": -2.2}, "O 2p": {"electrons_per_atom": 5.1, "centre_eV": -3.54, "lower_mark_eV": -6.4, "upper_mark_eV": -1.1}}, "shares_within_0.3_eV_of_the_valence_band_top_percent": {"Co 3d": 53, "O 2p": 40, "Cu 3d": 5, "the rest": 1}, "shares_within_0.3_eV_of_the_conduction_band_bottom_percent": {"O 2p": 45, "Cu 3d": 45, "Co 3d": 5, "Al 3p": 1, "the rest": 5}, "shares_of_the_highest_filled_state_percent": {"Co 3d": 47, "O 2p": 46, "Cu 3d": 6, "the rest": 1}, "shares_of_the_lowest_empty_state_percent": {"Cu 3d": 45, "O 2p": 41, "Co 3d": 7, "Al 3p": 1, "the rest": 5}}, "structure": {"cell": {"a": 5.794, "c": 8.164}, "sites": [["Cu", "4a", 0, 0.2548, 0], ["Co", "4c", 0.2485, 0.2485, 0.375], ["Al", "4b", 0.5, 0.2546, 0], ["O", "8d", 0.0303, 0.2607, 0.7568], ["O", "8d", 0.261, 0.4802, 0.983]], "relaxed_in": "r²SCAN+U (U = 3 eV on Cu and 2.3 eV on Co)", "starting_structure": "a calculated one from the Open Quantum Materials Database"}, "ground_state": {"method": "r²SCAN+U", "program": "our DFT code", "energy_above_hull_meV_per_atom": 52, "magnetic_order": "antiferromagnetic", "kind_of_order_is_decided_in_this_method": false}, "notes_on_the_results": {"notes": ["The remaining notes are on the crystal's structure and ground state.", "The magnetic order is undecided, since the lowest states are too close to rank with confidence.", "The gap depends on the order: in r²SCAN+U and on the same k-points, another state, with a net moment of 1.0 μB per formula unit, has a gap that is 0.22 eV narrower.", "The electrons with a U may settle in several states, and this is the lowest that a search found in this cell."]}, "run_times": {"this_property": ["Our DFT code, r²SCAN+U single point with density of states (56 atoms, 60 k-points, 350-point k-mesh for the density of states, spin-polarised): 9.4 min on 16 vCPUs (AMD EPYC)."]}}